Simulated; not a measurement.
{"material": "amorphous SiO₂/largely crystalline HfO₂ with an oxide layer of 50% Ca and 50% La", "family": "dipole layers between amorphous silica and largely crystalline hafnia", "design": {"dopant": "Ca", "codopant": "La", "share": 50}, "added_cations_1e14_per_cm2": {"Ca": 3.63, "La": 3.63}, "method": "Learned potentials made this structure. NEP89 quenched the two films, and PET-MAD relaxed them, and then, with every mass set to 25 u, melted the middle of the stack at 5000 K, held it at 3200 K for 4.5 ps, cooled it to 1400 K in 9 ps and then to 100 K, and relaxed it. r²SCAN at 500 eV (PAW, Γ point, dipole correction) then relaxed it for up to 12 steps, towards 0.12 eV/Å. Atoms tagged 0 stayed where the potentials put them, and those tagged 2 moved as one body. The undoped stacks' and crystalline oxides' values were calculated beforehand in the DFT code, with the same PAW files. A threshold shift is the vacuum step of a blank, which is the same stack with a layer of HfO₂, less this stack's.", "check_against_measurements": "This method missed its check: for six elements, differences between mean shifts were 0.32 V off, where 0.25 was allowed and predicting no change gives 0.44. That supports a large change's direction, and not its size. The other quantities are unchecked. No measured shift was compared for Ca.", "limits": "There is no silicon channel, gate metal or fixed charge, and the layer was put at the interface by hand. The potentials have no explicit long-range electrostatics. PET-MAD's energies favour large dipoles more than r²SCAN's do, so it probably exaggerates differences between layers. The slab's free faces can set its gap. The melt's height is fixed by an assumed volume for each oxide, which the added thickness mostly repeats.", "note": "This is one small glass. Its step scatters from glass to glass by 0.6 to 1.2 V, depending on the layer, so only the mean of many is a prediction. A state's shares are as the DFT code divides it among the atoms, and another division would give other shares.", "zero_of_the_shifts": "The blank only adds HfO₂ to HfO₂, which should shift nothing, yet its vacuum step lies 0.26 ± 0.05 V from that of the stack with no layer, for an unknown cause. So the zero of these shifts is unsure by about that much, and those from the blank were mostly more negative than the measured ones.", "threshold_shift_of_all_cells_V": {"mean": -0.722, "standard_error": 0.076, "cells": 127, "mean_from_the_stack_with_no_layer": -0.454}, "r2SCAN": {"vacuum_step_hafnia_less_silica_eV": -1.264, "slab_gap_eV": 4.219, "highest_filled_state_shares": {"O": 0.94, "Si": 0.04, "Hf": 0.0, "Ca": 0.01, "La": 0.0}, "lowest_empty_state_shares": {"O": 0.4, "Si": 0.0, "Hf": 0.59, "Ca": 0.01, "La": 0.01}, "threshold_shift_V": 0.248, "largest_force_left_eV_per_angstrom": 0.101, "dopants": {"Ca": {"effective_coordination_number": 4.47, "oxygen_bond_angstrom": 2.336, "share_of_its_oxygens_on_Si": 0.6, "share_of_its_oxygens_on_Hf": 0.55}, "La": {"effective_coordination_number": 6.24, "oxygen_bond_angstrom": 2.514, "share_of_its_oxygens_on_Si": 0.32, "share_of_its_oxygens_on_Hf": 0.79}}, "Si_O_Si_bridges": 41, "oxygens_on_one_Si": 14, "O_O_bonds": 0}, "structure_from_the_learned_potentials": {"cell_angstrom": [10.5, 10.5, 29.0], "elements": "O Si O O O Si Si Si Si O O Si O O O O Si O O O O O O Si O Si O O O O O Si O O O O Si O O Si O O Si O Si Si O O O Si Si Si Si O Si Si O Si O O O Si Si O O O O O O O O O O Hf O O O Hf Hf Hf O O O Hf O O O O Hf Hf Hf Hf O Hf Hf O O O O O Hf Hf O O O Hf Hf Hf O O O O O O O Hf O O O O O O O Hf O O Hf Hf Hf O O Hf O O O O Hf O O O O O O Hf Ca O La O O O O Ca O La O O O O Ca Ca La La", "tags": "100111011111110000011000110101110111101010111000010100011101000001110001222211122121211111112122112221212221222211121112211212122111221122112212111111111111111111", "positions_angstrom": [[3.999, 1.918, 11.893], [4.524, 10.298, 5.789], [1.972, 4.996, 6.335], [3.453, 0.247, 9.684], [0.934, 6.198, 12.689], [3.469, 0.522, 11.284], [3.104, 3.962, 6.906], [7.263, 2.268, 14.868], [5.818, 9.414, 11.124], [0.922, 8.83, 10.028], [8.933, 6.965, 13.088], [0.949, 0.196, 15.622], [1.878, 0.393, 11.663], [7.292, 2.226, 9.46], [4.598, 0.019, 7.427], [3.506, 0.895, 5.126], [0.924, 6.164, 6.8], [7.426, 4.479, 6.182], [9.435, 8.549, 8.499], [9.567, 4.512, 12.24], [5.417, 9.103, 9.577], [1.912, 10.171, 6.731], [0.801, 6.593, 8.37], [9.848, 1.529, 6.134], [7.478, 0.624, 14.755], [9.92, 6.168, 12.1], [3.828, 8.836, 5.565], [6.852, 0.247, 11.286], [4.62, 3.964, 6.238], [2.611, 3.761, 13.103], [2.59, 6.203, 10.604], [0.017, 7.653, 9.357], [3.237, 8.404, 8.084], [4.183, 4.238, 10.807], [3.521, 6.567, 13.193], [10.136, 9.691, 12.25], [1.014, 9.443, 11.556], [7.57, 10.186, 7.382], [5.004, 4.237, 13.297], [2.565, 8.672, 6.609], [0.874, 9.184, 15.066], [9.697, 3.078, 6.54], [4.004, 3.525, 12.244], [6.566, 8.217, 11.83], [2.354, 6.813, 12.102], [2.15, 1.126, 6.009], [9.974, 0.565, 7.447], [9.91, 5.659, 6.416], [6.497, 2.114, 6.77], [2.828, 4.655, 9.956], [7.138, 0.727, 6.199], [7.926, 1.179, 10.499], [8.919, 4.444, 6.888], [8.658, 4.427, 8.507], [4.135, 9.626, 8.712], [7.351, 3.859, 9.328], [2.11, 8.417, 12.198], [8.269, 3.544, 12.076], [6.092, 4.233, 8.384], [0.86, 1.56, 14.644], [2.488, 2.455, 6.905], [8.942, 10.105, 8.265], [6.124, 3.7, 6.841], [1.508, 7.546, 6.126], [8.492, 1.073, 5.354], [7.366, 4.307, 10.92], [8.902, 0.178, 9.756], [9.867, 6.737, 10.565], [3.309, 4.565, 8.371], [6.03, 0.002, 5.253], [0.724, 1.404, 5.276], [1.628, 3.686, 10.337], [3.601, 2.634, 22.056], [5.351, 3.751, 22.337], [0.104, 5.161, 21.855], [5.344, 5.122, 23.806], [8.4, 6.648, 19.435], [6.978, 8.238, 19.347], [7.25, 5.018, 19.735], [7.104, 1.168, 23.447], [7.102, 10.411, 21.865], [6.496, 7.76, 17.426], [1.85, 10.372, 23.819], [3.446, 4.976, 14.61], [7.098, 7.885, 22.048], [5.197, 8.878, 20.189], [0.436, 8.935, 18.337], [4.467, 9.897, 11.91], [1.688, 5.098, 17.215], [6.893, 9.572, 16.155], [10.496, 7.558, 19.631], [3.814, 7.204, 19.682], [3.589, 5.162, 21.856], [10.436, 2.613, 19.618], [8.855, 3.75, 22.34], [8.848, 5.124, 23.807], [3.484, 8.126, 18.024], [5.552, 3.603, 20.256], [8.856, 10.372, 23.817], [5.352, 10.372, 23.82], [5.349, 9.002, 22.347], [3.658, 3.532, 19.593], [3.598, 10.41, 21.863], [8.849, 8.987, 16.636], [0.104, 2.635, 22.058], [3.595, 6.413, 23.441], [1.852, 3.752, 22.344], [9.402, 10.281, 18.279], [0.103, 10.412, 21.859], [0.097, 7.886, 22.051], [5.355, 2.315, 23.867], [1.844, 7.565, 23.87], [6.826, 4.45, 17.918], [2.969, 3.802, 16.171], [5.728, 6.461, 19.671], [3.603, 1.165, 23.447], [6.696, 8.369, 14.617], [8.915, 8.991, 20.086], [3.253, 5.322, 18.731], [1.854, 2.314, 23.874], [5.349, 7.562, 23.869], [0.407, 6.281, 18.179], [8.84, 3.838, 20.263], [7.096, 6.415, 23.436], [8.784, 1.573, 19.044], [7.094, 5.161, 21.851], [6.519, 5.916, 16.672], [8.849, 9.003, 22.343], [0.103, 1.163, 23.447], [10.298, 0.752, 16.68], [7.933, 5.964, 15.411], [10.391, 2.83, 15.976], [7.105, 2.636, 22.053], [8.845, 7.564, 23.868], [7.22, 10.077, 18.364], [1.936, 8.096, 20.279], [1.847, 9.003, 22.344], [3.597, 7.885, 22.057], [0.294, 4.749, 15.673], [3.867, 1.879, 18.623], [1.848, 5.123, 23.818], [8.853, 2.315, 23.874], [1.8, 3.424, 20.276], [0.097, 6.416, 23.441], [8.164, 9.457, 13.084], [8.51, 2.84, 15.738], [2.568, 10.263, 18.882], [5.872, 2.66, 15.48], [5.029, 6.009, 15.384], [0.669, 0.816, 19.324], [7.509, 3.138, 13.411], [4.11, 1.755, 16.316], [8.853, 2.108, 11.502], [6.469, 6.411, 13.363], [0.566, 3.328, 17.841], [2.301, 6.398, 15.777], [4.979, 10.076, 16.298], [2.371, 0.184, 16.449], [0.913, 2.614, 12.084], [6.754, 1.34, 19.856], [9.986, 7.189, 15.572], [3.442, 8.503, 15.653]]}, "structure_after_r2SCAN": {"cell_angstrom": [10.5, 10.5, 29.0], "elements": "O Si O O O Si Si Si Si O O Si O O O O Si O O O O O O Si O Si O O O O O Si O O O O Si O O Si O O Si O Si Si O O O Si Si Si Si O Si Si O Si O O O Si Si O O O O O O O O O O Hf O O O Hf Hf Hf O O O Hf O O O O Hf Hf Hf Hf O Hf Hf O O O O O Hf Hf O O O Hf Hf Hf O O O O O O O Hf O O O O O O O Hf O O Hf Hf Hf O O Hf O O O O Hf O O O O O O Hf Ca O La O O O O Ca O La O O O O Ca Ca La La", "tags": "100111011111110000011000110101110111101010111000010100011101000001110001222211122121211111112122112221212221222211121112211212122111221122112212111111111111111111", "positions_angstrom": [[4.156, 1.806, 11.855], [4.524, 10.298, 5.789], [1.972, 4.996, 6.335], [3.458, 0.233, 9.68], [0.918, 6.089, 12.651], [3.533, 0.441, 11.284], [3.104, 3.962, 6.906], [7.098, 2.087, 14.733], [5.88, 9.385, 11.113], [0.964, 8.818, 9.983], [8.962, 7.001, 13.084], [0.877, -0.066, 15.248], [1.953, 0.332, 11.68], [7.298, 2.216, 9.435], [4.598, 0.019, 7.427], [3.506, 0.895, 5.126], [0.924, 6.164, 6.8], [7.426, 4.479, 6.182], [9.435, 8.549, 8.499], [9.462, 4.529, 12.258], [5.428, 9.088, 9.566], [1.912, 10.171, 6.731], [0.801, 6.593, 8.37], [9.848, 1.529, 6.134], [7.164, 0.433, 14.609], [9.893, 6.151, 12.088], [3.828, 8.836, 5.565], [6.84, 0.257, 11.26], [4.62, 3.964, 6.238], [2.606, 3.583, 12.953], [2.594, 6.142, 10.588], [0.018, 7.655, 9.348], [3.237, 8.404, 8.084], [4.156, 4.119, 10.707], [3.484, 6.501, 13.162], [10.132, 9.794, 12.099], [1.032, 9.431, 11.509], [7.57, 10.186, 7.382], [4.986, 4.191, 13.169], [2.565, 8.672, 6.609], [0.641, 8.946, 14.692], [9.697, 3.078, 6.54], [4.027, 3.409, 12.138], [6.677, 8.215, 11.813], [2.314, 6.747, 12.07], [2.15, 1.126, 6.009], [9.974, 0.565, 7.447], [9.91, 5.659, 6.416], [6.497, 2.114, 6.77], [2.79, 4.602, 9.927], [7.138, 0.727, 6.199], [7.926, 1.17, 10.484], [8.919, 4.444, 6.888], [8.658, 4.427, 8.507], [4.135, 9.626, 8.712], [7.348, 3.846, 9.314], [2.056, 8.345, 12.176], [8.216, 3.51, 12.053], [6.092, 4.233, 8.384], [0.737, 1.343, 14.338], [2.488, 2.455, 6.905], [8.942, 10.105, 8.265], [6.124, 3.7, 6.841], [1.508, 7.546, 6.126], [8.492, 1.073, 5.354], [7.322, 4.293, 10.902], [8.904, 0.176, 9.746], [9.869, 6.743, 10.562], [3.309, 4.565, 8.371], [6.03, 0.002, 5.253], [0.724, 1.404, 5.276], [1.57, 3.65, 10.273], [3.587, 2.229, 21.78], [5.338, 3.345, 22.061], [0.091, 4.756, 21.579], [5.331, 4.716, 23.53], [8.403, 6.3, 19.251], [6.973, 7.887, 19.156], [7.296, 4.644, 19.471], [7.09, 0.762, 23.17], [7.088, 10.006, 21.588], [6.561, 7.478, 17.232], [1.836, 9.966, 23.542], [3.349, 4.772, 14.495], [7.085, 7.48, 21.771], [5.155, 8.473, 19.924], [0.225, 8.386, 17.828], [4.494, 9.782, 11.897], [1.6, 4.738, 17.042], [6.648, 9.367, 16.049], [10.468, 7.226, 19.386], [3.797, 6.832, 19.401], [3.576, 4.756, 21.579], [10.471, 2.135, 19.369], [8.841, 3.344, 22.064], [8.834, 4.719, 23.531], [3.478, 7.714, 17.742], [5.562, 3.226, 19.974], [8.843, 9.967, 23.54], [5.338, 9.967, 23.544], [5.335, 8.597, 22.071], [3.648, 3.194, 19.358], [3.584, 10.005, 21.587], [8.664, 8.884, 16.12], [0.09, 2.229, 21.782], [3.581, 6.007, 23.164], [1.838, 3.347, 22.067], [9.362, 9.909, 17.906], [0.089, 10.007, 21.583], [0.084, 7.481, 21.774], [5.341, 1.909, 23.59], [1.83, 7.16, 23.594], [6.965, 4.108, 17.647], [2.883, 3.51, 15.961], [5.726, 6.064, 19.312], [3.589, 0.76, 23.17], [5.938, 8.215, 14.594], [8.919, 8.652, 19.821], [3.216, 4.965, 18.502], [1.84, 1.909, 23.598], [5.336, 7.157, 23.592], [0.346, 5.814, 18.101], [8.82, 3.377, 19.993], [7.083, 6.01, 23.16], [8.821, 1.193, 18.701], [7.08, 4.755, 21.575], [6.435, 5.618, 16.526], [8.836, 8.597, 22.067], [0.09, 0.758, 23.171], [10.308, 0.451, 16.398], [7.752, 5.844, 15.18], [10.285, 2.531, 15.767], [7.092, 2.23, 21.777], [8.831, 7.159, 23.591], [7.212, 9.734, 18.167], [1.917, 7.832, 19.956], [1.834, 8.597, 22.068], [3.583, 7.48, 21.78], [0.188, 4.443, 15.505], [3.804, 1.58, 18.344], [1.834, 4.717, 23.541], [8.839, 1.91, 23.597], [1.786, 3.033, 20.014], [0.084, 6.011, 23.164], [8.347, 9.32, 13.162], [8.399, 2.511, 15.601], [2.712, 9.911, 18.468], [5.734, 2.586, 15.34], [4.89, 5.769, 15.332], [0.7, 0.337, 18.984], [7.411, 2.986, 13.313], [4.011, 1.508, 16.047], [8.87, 2.123, 11.447], [6.334, 6.334, 13.262], [0.538, 2.946, 17.618], [2.165, 6.124, 15.631], [4.808, 9.882, 16.526], [2.339, -0.137, 15.978], [0.848, 2.472, 11.969], [6.826, 1.075, 19.563], [10.0, 7.0, 15.512], [3.538, 8.167, 15.34]]}, "run_times": ["melt and quench of 2 cells with the learned potential PET-MAD, 64 runs (162 atoms): 2,109 to 5,651 s each on 4 vCPUs (AMD EPYC, Intel Xeon).", "r²SCAN relaxation, 128 runs (162 atoms): 99 to 1,797 s each on 16 vCPUs (AMD EPYC, Intel Xeon).", "HSE06 single point, 4 runs (162 atoms): 420 to 709 s each on 16 vCPUs (AMD EPYC)."]}